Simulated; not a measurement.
{"formula": "CoAsS", "space_group": "Pmn2_1", "property": "surface energy and work function", "of": {"face": "(0 0 1)", "terminations": ["As, with Co at 0.69 Å beneath it as cut", "S, with Co at 0.70 Å beneath it as cut"]}, "method": {"name": "r²SCAN on a slab", "program": "dft", "known_error": "In our r²SCAN tests, work functions were 0.2 eV too low on average and up to 0.7 (37 faces of 16 crystals), and five elements' mean surface energies within 21% of measurement; compounds' are untested."}, "notes": ["The slab has no spin, so any moment that Co would take up at the face is left out.", "The surface stress is rough: in our test on one face of a metal, it went from 0.8 to 1.9 N/m with the mesh and the thickness.", "The cut breaks 6.3 Co–As (2.32 Å) and 6.3 Co–S (2.25 Å) bonds per nm², for the two new faces together.", "The slab's two sides differ, so its energy and stress are their means, and any pair of numbers is in the order of the terminations.", "The slab is bare and stoichiometric. A learned potential (PET-OMat) chose its cut and starting positions, from which r²SCAN relaxed it, with its middle held. A reconstruction may have been missed, and no other thickness was tried."], "caution": "The crystal's structure or ground state is in some doubt; see the notes after the results.", "structure": {"cell": {"a": 3.467, "b": 4.585, "c": 5.546}, "sites": [["Co", "2a", 0, 0.2388, 0], ["As", "2a", 0, 0.4585, 0.3758], ["S", "2a", 0, 0.0512, 0.6258]], "relaxed_in": "r²SCAN", "starting_structure": "a measured one from the Crystallography Open Database", "slab": {"atoms": 18, "thickness_A": 16.6, "surface_cell": {"a": 3.47, "b": 4.58, "gamma": 90.0}}}, "values": {"mean_surface_energy_J_per_m2": 1.48, "work_function_eV": [4.94, 5.19], "mean_tensile_surface_stress_averaged_over_directions_N_per_m": 0.4, "outer_atoms_move_out_from_slab_middle_A": [{"As": -0.01}, {"S": 0.01}]}, "ground_state": {"method": "r²SCAN", "program": "dft", "energy_above_hull_meV_per_atom": 0, "magnetic_order": "none"}, "notes_on_the_results": {"notes": ["The remaining notes are on the crystal's structure and ground state.", "The crystal's relaxation began in space group P2_1 with 6 atoms in the primitive cell, and ended within 0.03 Å of the higher symmetry of space group Pmn2_1.", "In r²SCAN, a gap as narrow as this crystal's is often half the real one, or less."]}, "run_times": {"this_property": ["The learned potential PET-OMat, first guess at the structure, which DFT may not use (6 atoms): 10 s on 4 vCPUs (AMD EPYC).", "The learned potential PET-OMat, screening and relaxations of candidate slabs, 3 runs (at most 128 atoms): from 34 s (1 face) to 3.3 min (13 faces) on 16 vCPUs (AMD EPYC), summing to 4.5 min.", "r²SCAN relaxation in a fixed cell, 4 runs (cell with vacuum): from 29 s (18 atoms, 88 k-points, 5 steps) to 65 s (30 atoms, 49 k-points, 5 steps) on 16 vCPUs (AMD EPYC), summing to 2.8 min.", "r²SCAN single point, 7 runs: from 13 s (6 atoms, 2,400 k-points) to 62 s (30 atoms, 100 k-points, cell with vacuum) on 16 vCPUs (AMD EPYC), summing to 3.8 min.", "r²SCAN single point with band energies (30 atoms, 100 k-points, bands at 28 k-points, cell with vacuum): 93 s on 16 vCPUs (AMD EPYC).", "Together these used 3.4 vCPU-hours.", "These runs were for 4 cuts of its faces together."]}}